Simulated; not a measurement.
{"formula": "ZnIn2GeO6", "space_group": "R3", "property": "large polarons", "method": {"name": "r²SCAN, by Fröhlich's model and Feynman's solution of it, from the band masses, the Born charges and the vibrations at Γ", "program": "dft", "known_error": "In our tests on six simple semiconductors and halides, the electrons' coupling lay within 20% of the value that follows from measurements in five (listed by Devreese, arXiv:cond-mat/0004497) and was half of it in CuCl (whose measured phonon we took from memory), and holes, edges of d or f bands and compounds of Pb, Bi or Po weren't tested."}, "notes": ["Spin–orbit coupling is left out. Where an edge is made of the levels of In, other than s levels, it can change that carrier's mass severalfold, and the other values change with the mass.", "Masses are in electron masses, at the polar phonons' energy from each band edge, and α is the Fröhlich coupling. The model leaves out short-range forces, which can trap a carrier whatever its α.", "Here k is in the reciprocal vectors of the cell that is given.", "The remaining notes are on the crystal's structure and ground state.", "The gap of an oxide of Zn, Cd, In or tetravalent Sn in r²SCAN is often half the real one."], "structure": {"cell": {"a": 5.274, "c": 13.934}, "sites": [["Zn", "3a", 0, 0, 0], ["In", "3a", 0, 0, 0.2237], ["In", "3a", 0, 0, 0.7317], ["Ge", "3a", 0, 0, 0.5191], ["O", "9b", 0.0188, 0.726, 0.6114], ["O", "9b", 0.0468, 0.34, 0.1192]], "relaxed_in": "r²SCAN", "starting_structure": "a calculated one from the Alexandria database"}, "values": {"electron_frohlich_coupling": 1.12, "electron_polaron_binding_meV": 75, "electron_polaron_mass_m_e": 0.27, "hole_frohlich_coupling": 3.86, "hole_polaron_binding_meV": 269, "hole_polaron_mass_m_e": 7.2, "mean_longitudinal_polar_phonon_meV": 66}, "ground_state": {"method": "r²SCAN", "program": "dft", "energy_above_hull_meV_per_atom": 45, "magnetic_order": "none"}, "notes_on_the_results": {"notes": ["ε∞ is 4.30 and ε₀ is 14.8, and 1/ε∞ − 1/ε₀, as a mean over directions, is 0.163. The longitudinal polar modes that screen most lie between 32 and 83 meV.", "Electrons, at Γ: the conductivity mass is 0.22, and α uses ⟨√m⟩² = 0.22. Summed over the polar modes, α is 1.12, and with a mean phonon of 66 meV the length √(ħ/2mω) is 16.3 Å. The polaron is bound by 74.6 meV, and its mass is 0.27.", "Holes, at a point near k = (0, 0, 0.8): the conductivity mass is 2.9, and α uses ⟨√m⟩² = 2.6. Summed over the polar modes, α is 3.86, and with a mean phonon of 66 meV the length √(ħ/2mω) is 4.7 Å. The polaron is bound by 269 meV, and its mass is 7.2. So heavy a carrier, with so short a length, may really be a small polaron, which this model doesn't describe. Many carriers would lie further from the edge than the band was followed, so the conductivity mass and the polaron's mass are rough. Another valley at the zone-boundary point k = (0, 0.5, 1), 0.07 eV further from the gap, is left out.", "Each band within 0.12 eV of an edge is calculated out to 0.4 Å⁻¹ from it, and interpolated smoothly between the calculated directions. The conductivity mass is from the carriers' mean squared speed in those bands, by Boltzmann's weights. Their kT is set to two fifths of the phonons' energy, so that a parabolic band's current would be carried at that energy.", "For the coupling and the range of masses, a band is taken as a parabola in each direction, which understates α and the polaron's mass where it flattens further out. Where it doesn't reach the phonons' energy, the parabola is fitted where it comes nearest to that, and is rough. In the coupling, a split-off band counts by its Boltzmann factor at 300 K, or is left out if it's over 0.04 eV away and flat in some direction. A polaron's mass is the conductivity mass times the factor that Feynman's whole solution gives for the ellipsoid that best fits its band."]}, "run_times": {"this_property": ["r²SCAN DFPT Γ-point phonons, permittivity and Born charges with their ground state (10 atoms, 5×5×5 k-mesh, further k-points of its own for the field's response): 45 s on 16 vCPUs (Intel Xeon).", "r²SCAN single point with band energies, 6 runs (10 atoms, 98 k-points): from 8 s (bands at 7 k-points) to 46 s (bands at 134 k-points) on 4 vCPUs (Intel Xeon), summing to 1.9 min.", "Together these used 20 vCPU-minutes."]}}